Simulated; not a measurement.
{"formula": "Sc2TiAgN", "space_group": "P4/mmm", "property": "magnetic moments under pressure", "method": {"name": "r²SCAN, from cells of slightly less and more volume with the shape and atoms relaxed, at 0 K", "program": "dft", "known_error": "In our tests of r²SCAN on three strongly magnetic metals, the net moment's fall with pressure was within 12% of the measured one in two of them, but three times too small in YFe₂, and in 29 crystals whose d ln m/d ln V was 1 or more, another meta-GGA found no magnetic order in half, and typically differed by a factor of two in the rest."}, "caution": "The crystal's structure or ground state is in some doubt; see the notes after the results.", "structure": {"cell": {"a": 4.437, "c": 4.114}, "sites": [["Sc", "2e", 0, 0.5, 0.5], ["Ti", "1a", 0, 0, 0], ["Ag", "1c", 0.5, 0.5, 0], ["N", "1b", 0, 0, 0.5]], "relaxed_in": "r²SCAN", "starting_structure": "a calculated one from the Alexandria database"}, "values": {"log_moment_slope_with_log_volume": 4.61, "hydrostatic_bulk_modulus_GPa": 125}, "ground_state": {"method": "r²SCAN", "program": "dft", "energy_above_hull_meV_per_atom": 60, "magnetic_order": "antiferromagnetic"}, "notes_on_the_results": {"notes": ["With 2% less and more volume (steps of 0.02 in ln V), and the shape and atoms relaxed, in the same magnetic order, the pressure changes by +2.61 and −2.39 GPa, which is a bulk modulus of 125 GPa. Each 1% of volume changes a by 0.37% and c by 0.26%.", "The integral of the spin density's size, which is 0.22 μB per atom, changes by −8.84% when squeezed and by +9.61% when stretched, so d ln m/d ln V is 4.61.", "The remaining notes are on the crystal's structure and ground state.", "Only some starts reach its moments, and DFT often gives such a metal moments that the real one lacks, so this one's may not be real."]}, "run_times": {"this_property": ["r²SCAN relaxation in a fixed cell, 6 runs (10 atoms, 512 k-points, spin-polarised, 1 step): 12 to 65 s each on 16 vCPUs, summing to 3.5 min."]}}